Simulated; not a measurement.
{"series": "Mn on Cd's site in different crystals", "what_changes": "the host, in order of its band gap", "about": "These values are gathered from the members' own records, and the series may have further members that aren't given here. A pair of members is compared in the methods that have both. The methods disagree on it if two put it in opposite orders, each by more than any stated margin, and it's otherwise too close to tell if one is within that margin. Signs are counted likewise. A percentage is null where the mean size is within the margin. Agreement between methods doesn't show that they're right.", "quantities": [{"quantity": "formation energy from the elements at 0 K, with the Fermi level in mid-gap, in eV", "methods_and_checks": ["The guest comes from its element at 0 K, and any atom that it replaces returns to its own, so no compound limits their chemical potentials. The Fermi level is in the middle of HSE06's gap, and each method has its own lowest charge there. The elements have r²SCAN's structures and magnetic orders in each method, but for weak moments and moves worth under 0.05 eV, and any change that r²SCAN found in a larger supercell is added in each. Unless it's noted otherwise, the r²SCAN and rev-vdW-DF2 values are VASP's, shifted by our DFT code's difference from it on single points in r²SCAN. The HSE06 value comes from the same code and supercells as its levels, with no dispersion forces. The rev-vdW-DF2 value comes from single points in VASP on r²SCAN's structures and spins, at each charge within 0.5 eV of the lowest in r²SCAN. HSE06's and rev-vdW-DF2's formation energies haven't been checked against measurements."], "members": [{"member": "CdSe (P6_3mc)", "note": "HSE06's value rests on elemental Mn, and a hybrid is poorly suited to a magnetic metal.", "r²SCAN+rVV10": -0.42, "HSE06": -1.15, "rev-vdW-DF2": 0.22}, {"member": "CdTe (F-43m)", "note": "HSE06's value rests on elemental Mn, and a hybrid is poorly suited to a magnetic metal.", "r²SCAN+rVV10": -0.14, "HSE06": -0.83, "rev-vdW-DF2": 0.53}, {"member": "CdS (F-43m)", "note": "HSE06's value rests on elemental Mn, and a hybrid is poorly suited to a magnetic metal.", "r²SCAN": -0.67, "HSE06": -1.35, "rev-vdW-DF2": 0.04}, {"member": "CdS (P6_3mc)", "note": "HSE06's value rests on elemental Mn, and a hybrid is poorly suited to a magnetic metal. It has no larger supercell.", "r²SCAN+rVV10": -0.66, "HSE06": -1.38, "rev-vdW-DF2": -0.02}, {"member": "Mg3CdTe4 (P-43m)", "note": "HSE06's value rests on elemental Mn, and a hybrid is poorly suited to a magnetic metal.", "r²SCAN+rVV10": -0.12, "HSE06": -0.82, "rev-vdW-DF2": 0.57}], "agreement": {"margin": 0.1, "all methods": {"on_each_member's_sign": {"agree": 0, "disagree": 3, "too_close_to_tell": 2}, "on_each_pair's_order": {"agree": 8, "disagree": 0, "too_close_to_tell": 2}}, "rev-vdW-DF2 against HSE06": {"on_each_member's_sign": {"agree": 0, "disagree": 3, "too_close_to_tell": 2}, "on_each_pair's_order": {"agree": 8, "disagree": 0, "too_close_to_tell": 2}, "mean_difference": 1.37, "mean_absolute_difference_as_percent_of_the_mean_size": 124.2, "mean_absolute_difference_in_changes_between_members_as_percent_of_their_mean_size": 5.5}, "r²SCAN+rVV10 against HSE06": {"on_each_member's_sign": {"agree": 4, "disagree": 0}, "on_each_pair's_order": {"agree": 5, "disagree": 0, "too_close_to_tell": 1}, "mean_difference": 0.71, "mean_absolute_difference_as_percent_of_the_mean_size": 67.9, "mean_absolute_difference_in_changes_between_members_as_percent_of_their_mean_size": 7.0}}}]}